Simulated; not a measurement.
{"formula": "Dy2O3", "space_group": "Ia-3", "property": "point defect", "of": {"defect": "H on O's site"}, "method": {"name": "DD-RSH-CAM supercell at one k-point, with the atoms relaxed from where r²SCAN left them after a search in PBEsol, and corrected for its size, with r²SCAN's changes of energy in a larger supercell of 160 atoms", "program": "VASP 6.6.1, with our DFT code for the band gap and the permittivities, and pydefect 0.10.1 for the correction", "known_error": "This sort of defect wasn't checked systematically, but donors' levels deeper than 0.1 eV were 0.4 eV from measured ones on average, and anion vacancies' 0.2 eV; those tests had no larger supercell and no relaxation in the hybrid. This method failed a later check on impurities of many sorts, though it would have passed without the cases in Ge. It missed 6 of 24 measured levels, and we allowed at most a fifth. With each missed one put at a band edge, it was off by 19% of the gap on average, and a guess of mid-gap by 28%. That leaves out 82 more, which it hadn't settled or hadn't been run for. Of the 17 in hosts other than Ge it missed 3, and was off by 14%, against that guess's 25%."}, "notes": ["In our tests on nine oxides of Zn, Cd or main-group metals, DD-RSH-CAM's gap was always wider than the measured one, by 0.7 eV on average. So this gap may be too wide, and levels may lie nearer one edge or both than is given.", "The remaining notes are on the crystal's structure and ground state.", "Dy is calculated as trivalent, with its 4f electrons held in the core, so their moment and levels are left out. Its PAW file is pslibrary's, regenerated with an added f projector that was set by agreement with VASP.", "The gap in r²SCAN is usually too narrow, but the 4f levels that are left out, above all Pr's and Tb's, can really lie inside a wide gap, and make the real one narrower still."], "caution": "Some of these results are doubtful; see the notes after them.", "values": {"host_band_gap_eV": 6.91, "stable_charges": [1, -1], "further_charges_may_be_stable": true, "transition_levels": [{"charges": "+1/-1", "above_valence_band_eV": 5.92, "below_conduction_band_eV": 0.99}]}, "structure": {"cell": {"a": 10.598}, "sites": [["Dy", "8a", 0, 0, 0], ["Dy", "24d", 0.2825, 0, 0.25], ["O", "48e", 0.0986, 0.141, 0.6295]], "relaxed_in": "r²SCAN", "starting_structure": "a calculated one from the Materials Project"}, "ground_state": {"method": "r²SCAN", "program": "our DFT code", "energy_above_hull_meV_per_atom": 0, "magnetic_order_without_4f_moments": "none"}, "notes_on_the_results": {"notes": ["Charges from +1 to −1 were calculated, in a supercell of 80 atoms whose images lie 10.6 Å apart. There, at one mean-value k-point, away from Γ, VASP relaxed 17 defect structures with PBEsol, and then, with r²SCAN, the best at each charge that the defect held. A relaxation stops, often at its first step in the second functional, once it is predicted to gain under 4 meV more in the first or 8 meV in the second, and that gain is counted. One that runs out of steps may have up to 50 meV left. The size correction (after Kumagai and Oba) uses a static permittivity of 12.8.", "VASP then relaxed the perfect cell and four of the defect's structures in DD-RSH-CAM, on the same lattice. The perfect cell's atoms moved by up to 0.02 Å, which gained 0.08 eV, and the defect's structures were given the same moves beforehand. The valence-band top is the perfect cell's highest level, moved by r²SCAN's step from its k-point to the true top. The gap of 6.91 eV is DD-RSH-CAM's by our DFT code on r²SCAN's structure, plus the 0.02 eV by which relaxing widened it at the cell's k-point. The 4f electrons of Dy are held in the core, so any band edge, level or trapping that they would bring is left out. DD-RSH-CAM's share of exact exchange falls from 100% at short range to 26% at long range, which is the inverse of the crystal's electronic permittivity, and is half way between at 0.4 Å.", "With r²SCAN, VASP also relaxed the states that are stable or nearly so in a larger supercell, of 160 atoms whose images lie 15.0 Å apart, and corrected them likewise. That changed their energies by 0.00 eV at +1, −0.01 eV at 0 and 0.00 eV at −1. DD-RSH-CAM wasn't run in that cell, and its energies at those charges are given the same changes.", "As the Fermi level rises through the gap, the defect's charge goes from +1 to −1. (+1/−1) lies 5.92 eV above the valence-band top and 0.99 eV below the conduction-band bottom. It takes more than one electron at once, but there the charge 0 lies 0.03 eV higher, so near that a negative U isn't shown.", "Counting from the valence-band top, the study from r²SCAN's energies, in HSE06's gap of 5.5 eV, has (+1/0) at 4.63 eV; (0/−1) unsettled at 5.10 eV. That puts (+1/0) 0.85 eV below HSE06's conduction-band bottom. That study's energy at a charge of 0 isn't plain r²SCAN's, whose self-interaction tends to spread a carrier. The trapped electron's energy is taken from its orbital, as calculated in the same structure without that carrier. Not all of that study's levels are settled.", "At a charge of +1, it has 4 Dy at 2.37 to 2.44 Å and 3 O at 2.82 to 2.87 Å, where O had 4 Dy at 2.26 to 2.31 Å and 3 O at 2.90 Å. At a charge of −1, it has 4 Dy at 2.31 to 2.34 Å and 5 O at 2.52 to 2.66 Å, where O had 4 Dy at 2.26 to 2.31 Å (of which 2 Dy are now 4.10 to 4.37 Å away), and lies 2.3 Å off the site.", "The defect's own relaxation in DD-RSH-CAM gained 0.02 eV at +1, 0.03 eV at 0 and 0.03 eV at −1. With self-interaction taken out, the study in r²SCAN traps an electron 0.85 eV from the conduction-band bottom, at a charge of 0. Methods can differ by half an eV or more on such a carrier, even on one structure.", "The following capture's numbers are only for information, and aren't settled, since one of its two states isn't counted as stable. At a charge of −1 the defect can capture a hole from the valence-band top, which frees 5.90 eV. The atoms then rearrange, by 3.4 amu^½ Å in mass-weighted distance, and give 0.92 eV to phonons, so the emission peaks at 4.97 eV. Of that relaxation, 0.34 eV is the correction for the cell's size, mostly for the ions' polarisation beyond it. The motion and its forces are only those within the cell. An atom moves by 1.5 Å or more, so that distance is too long if a like site lies nearer. By the forces that set off that motion, the phonons' mean energy is 54 meV, and so the Huang–Rhys factor is 17. That makes the band 0.53 eV wide at half its height in the cold, and 0.59 eV at 300 K. The two states' parabolas cross 6.7 eV up, which is the classical barrier to capture without light. Any error in DD-RSH-CAM's gap passes into these energies. This capture is at the level (0/−1), 5.90 eV above the valence-band top and 1.01 eV below the conduction-band bottom. That isn't among the levels above, since the state at a charge of 0 misses being stable by 0.03 eV where it comes nearest. In that state, with one unpaired electron and 74% of the atoms' spin on four Dy, it has 4 Dy at 2.31 to 2.46 Å and 1 O at 2.80 Å, where O had 4 Dy at 2.26 to 2.31 Å and 1 O at 2.92 Å.", "At a charge of −1 it has moved so far that it is really an interstitial beside a vacancy. Only the nearest neighbours are listed, so longer bonds may be left out.", "The functionals HSE06 and DD-RSH-CAM agree that this defect can turn positive (a donor level) or negative (an acceptor level), and that it is stable at a charge of +1 and −1. A level counts here however deep it is, and needn't dope the crystal. Further charges may be stable in each. The defect has no settled list of charges in r²SCAN. The one level that can be compared is (+1/−1): HSE06 and DD-RSH-CAM put it 89% and 86% of the way up their gaps, and differ by 3% of the gap. Levels that aren't settled in r²SCAN are left out of this comparison, and the functionals may differ more on those. These results aren't independent: each hybrid starts from r²SCAN's structures and spins and tries no other charge, and r²SCAN takes HSE06's band edges.", "The remaining notes are on the crystal's structure and ground state.", "Only estimates put some other structures of this formula higher, so one may still be lower. They rest partly on a stored DFT result in VASP's r²SCAN+rVV10, shifted by a fit to the scale of our DFT code's r²SCAN, and partly on a structure that a learned potential relaxed, and DFT didn't."]}, "run_times": {"this_property": ["Our DFT code, r²SCAN DFPT permittivity and Born charges with their ground state (40 atoms, 3×3×3 k-mesh): 87 s on 16 vCPUs (AMD EPYC).", "Our DFT code, RPA@r²SCAN dielectric matrix at one q-point with its ground state (40 atoms, 1 k-point, 2,483 empty bands, 100 eV screening cutoff): 50 s on 16 vCPUs (AMD EPYC).", "Our DFT code, DD-RSH-CAM single point (40 atoms, 2×2×2 k-mesh): 90 s on 16 vCPUs (AMD EPYC).", "Our DFT code, DD-RSH-CAM's screened stand-in single point with band energies (40 atoms, 2×2×2 k-mesh, bands at 2 k-points): 3.1 min on 16 vCPUs (AMD EPYC).", "Our DFT code, r²SCAN single point (40 atoms, 3×3×3 k-mesh): 10 s on 4 vCPUs (AMD EPYC).", "Our DFT code, HSE06 single point with band energies (40 atoms, 2×2×2 k-mesh, bands at 2 k-points): 2.6 min on 16 vCPUs (AMD EPYC).", "Our DFT code, r²SCAN single point with band energies (40 atoms, 32 k-points, bands at 4 k-points): 18 s on 4 vCPUs (AMD EPYC).", "Our DFT code, r²SCAN DFPT Γ-point phonons, permittivity and Born charges with their ground state (40 atoms, 3×3×3 k-mesh): 9.3 min on 16 vCPUs (AMD EPYC).", "pydefect, finite-size charge corrections, 27 runs: 2 to 4 s each on 4 vCPUs, summing to 60 s.", "Its runs, timed or not, include those on the perfect crystal, and the semilocal search for the defect's structures."]}}